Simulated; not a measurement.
{"material": "Zr5Sn3Se", "space_group": "P6_3/mcm (193)", "method": "Plane-wave PAW DFT in our DFT code, on a perfect, fully ordered crystal, which may really be disordered, or stable only at another pressure or temperature. The main method, r²SCAN, relaxed it at 0 K within its space group, and searched its primitive cell for a lower electronic or magnetic state. Its Fermi surface is in r²SCAN, PBEsol, LAK (the meta-GGA of Lebeda, Aschebrock and Kümmel), HSE06 and r²SCAN with spin–orbit coupling, all from that structure and any moments, with no further search. Spin–orbit coupling is left out unless it's named. The interpolated bands were cut into sheets at a row of energies, for a thermal mean at 295 K, and Chambers's formula was summed over the electrons' semiclassical orbits on them, without magnetic breakdown. Except in any section on phonons, the scattering isn't calculated. Every state is assumed to have either the same mean free path λ or the same relaxation time, whose size then cancels from the weak-field Hall coefficient. In r²SCAN with spin–orbit coupling the sheets are the program's coarser ones, since the run with the usual ones failed. The Hall tensors for assumed scattering in r²SCAN with spin–orbit coupling, at 295 K, and any bands' parts of them, come instead from further runs, in which our own code summed the weak-field limit of Chambers's formula over the sheets' triangles, with no orbits. Those sheets were cut at the usual accuracy.", "definitions": "The Hall tensor R is that of E = (R B) × J, and is negative for electrons. Its mean is a third of its trace. The Hall density is 1/|eR|, from that mean, and counts the carriers only for a single round pocket. ρλ is the resistivity times an equal path, and its mean is that of the mean conductivity. The Hall mobility is the size of the mean R over the mean resistivity, so in an anisotropic metal it mixes directions. It's left out where the anisotropy is extreme, or puts it above the mobility for every choice of axes. The ballistic conductance is per area of the named plane. x lies along a, y in the plane of a and b, and z at right angles to both.", "tests": "Our tests, as shares of a Hall tensor's largest component (or of 0.5e-10 m³/C, if that is more), for assumed scattering: in the main method, finer meshes and sheets moved about 4,000 metals' tensors at 0 K by a median 0.3%, about one in 100 by over 10%, and the worst by 56%. Our own sum over the triangles stands in for the orbits where the usual sheets failed, where ρλ differs over tenfold between directions, or where the tensors at 0 and 295 K lie very far apart. In PBEsol, VASP with BoltzTraP2 repeated 131 cells of up to 8 atoms within a median 2.5% for equal paths and 5% for equal times, though a tenth were over about 20% off, and the worst 73%. The finer settings moved the mean transverse magnetoresistance at 100 T nm by a median 0.3% of itself and up to 20%, where it's over 0.001%. HSE06's k-mesh is twice as coarse as the others', and neither it nor the phonons' meshes were tested.", "lab_check": "Our Hall coefficients missed their lab check, which was fixed beforehand for equal paths. In 15 nonmagnetic compounds at room temperature, two of them silicides and none an aluminide, the main method's differed from the measured ones by a median 59%, with one sign wrong, and 5 of 14 elements' signs were wrong too. For equal times the compounds' differed by 57%, with no sign wrong. With the phonons' own scattering they differed by 39%, with no sign wrong, in the 14 that gave a value. Most of the measurements are of films or were read off figures, and three doubtful ones were left out. Other studies of three of our worst misses, which we looked for only afterwards, differ from those used by up to tenfold and lie nearer to ours, so these figures may overstate our errors up to twofold.", "series": ["Crystals in P6_3/mcm with 6 Sn, 4+6 Zr and 2 X in the primitive cell: Hall coefficients"], "doubts": ["Some of these results are doubtful; see the notes after them."], "with_the_phonons'_scattering": "Its phonons weren't calculated, so its stability is unchecked too.", "Hall_coefficient_at_295_K_for_assumed_scattering_1e-10_m3_C": {"r²SCAN": {"equal_mean_free_paths": {"field along a": 1.79, "field along c": -8.13, "mean": -1.52}, "equal_relaxation_times": {"field along a": 11.3, "field along c": -5.18, "mean": 5.79}}, "PBEsol": {"equal_mean_free_paths": {"field along a": 1.58, "field along c": -2.84, "mean": 0.104}, "equal_relaxation_times": {"field along a": 9.39, "field along c": -2.49, "mean": 5.43}}, "LAK": {"equal_mean_free_paths": {"field along a": 2.54, "field along c": -9.28, "mean": -1.4}, "equal_relaxation_times": {"field along a": 12.1, "field along c": -4.7, "mean": 6.52}}, "HSE06": {"equal_mean_free_paths": {"field along a": 3.59, "field along c": -11.0, "mean": -1.28}, "equal_relaxation_times": {"field along a": 12.5, "field along c": -5.52, "mean": 6.51}}, "r²SCAN with spin–orbit coupling": {"equal_mean_free_paths": {"field along a": 5.79, "field along c": -5.64, "mean": 1.98}, "equal_relaxation_times": {"field along a": 12.9, "field along c": -2.58, "mean": 7.77}}}, "its_mean_for_equal_paths": {"sign": "The methods disagree on its sign.", "range_across_methods_1e-10_m3_C": 3.5, "as_percent_of_their_mean_size": 280.0, "equal_times_give_the_opposite_sign_in": ["r²SCAN", "LAK", "HSE06"]}, "from_that_mean": {"r²SCAN with spin–orbit coupling": {"sign": "as of holes", "Hall_density_1e22_per_cm3": 3.15, "Hall_density_per_atom": 0.683, "Hall_mobility_for_each_nm_of_path_cm2_V_s": 0.539}}, "by_band_in_r²SCAN_for_equal_paths": {"about": "The bands near the Fermi level, upwards in energy, but for those with next to no part. Two that a screw axis sticks together on a face of the zone count as one.", "bands": [{"percent_of_the_conductivity": 51.9, "part_of_the_mean_Hall_coefficient_1e-10_m3_C": 8.32}, {"percent_of_the_conductivity": 47.9, "part_of_the_mean_Hall_coefficient_1e-10_m3_C": -9.51}, {"percent_of_the_conductivity": 0.2, "part_of_the_mean_Hall_coefficient_1e-10_m3_C": -0.323}]}, "magnetoresistance": {"about": "The rise of the resistivity in a field, in % and to no finer than 0.001, for equal paths. It depends only on the field times the path. A mean is over fields and currents along x, y and z. These values have no lab check.", "transverse_mean": {"r²SCAN": {"100 T nm": 2.7, "1000 T nm": 68.0}, "PBEsol": {"100 T nm": 2.6, "1000 T nm": 59.0}, "LAK": {"100 T nm": 2.8, "1000 T nm": 74.0}, "HSE06": {"100 T nm": 2.8, "1000 T nm": 77.0}, "r²SCAN with spin–orbit coupling": {"100 T nm": 2.4, "1000 T nm": 61.0}}, "longitudinal_mean": {"r²SCAN": {"100 T nm": 1.2, "1000 T nm": 26.0}, "PBEsol": {"100 T nm": 1.2, "1000 T nm": 23.0}, "LAK": {"100 T nm": 1.2, "1000 T nm": 28.0}, "HSE06": {"100 T nm": 1.2, "1000 T nm": 28.0}, "r²SCAN with spin–orbit coupling": {"100 T nm": 0.81, "1000 T nm": 20.0}}, "in_r²SCAN_at_100_T_nm": {"field along x": {"current along x": 1.6, "current along y": 3.4, "current along z": 2.7}, "field along y": {"current along x": 3.4, "current along y": 1.6, "current along z": 2.7}, "field along z": {"current along x": 2.1, "current along y": 2.0, "current along z": 0.34}}}, "Fermi_surface": {"r²SCAN": {"rho_lambda_1e-16_ohm_m2": {"along a": 47.5, "along c": 22.2, "mean": 34.4}, "mean_speed_1e5_m_s": 3.81, "ballistic_conductance_1e15_S_m2": {"(0001)": 0.283, "(10-10)": 0.172, "(11-20)": 0.176, "(10-11)": 0.25}}, "PBEsol": {"rho_lambda_1e-16_ohm_m2": {"along a": 45.6, "along c": 21.4, "mean": 33.1}, "mean_speed_1e5_m_s": 3.57, "ballistic_conductance_1e15_S_m2": {"(0001)": 0.291, "(10-10)": 0.177, "(11-20)": 0.181, "(10-11)": 0.26}}, "LAK": {"rho_lambda_1e-16_ohm_m2": {"along a": 48.3, "along c": 22.6, "mean": 35.0}, "mean_speed_1e5_m_s": 3.87, "ballistic_conductance_1e15_S_m2": {"(0001)": 0.28, "(10-10)": 0.17, "(11-20)": 0.174, "(10-11)": 0.246}}, "HSE06": {"rho_lambda_1e-16_ohm_m2": {"along a": 48.2, "along c": 23.6, "mean": 35.8}, "mean_speed_1e5_m_s": 4.46, "ballistic_conductance_1e15_S_m2": {"(0001)": 0.27, "(10-10)": 0.169, "(11-20)": 0.173, "(10-11)": 0.239}}, "r²SCAN with spin–orbit coupling": {"rho_lambda_1e-16_ohm_m2": {"along a": 48.2, "along c": 24.9, "mean": 36.7}, "mean_speed_1e5_m_s": 3.8, "ballistic_conductance_1e15_S_m2": {"(0001)": 0.254, "(10-10)": 0.166, "(11-20)": 0.169, "(10-11)": 0.231}}}, "at_0_K": {"Hall_coefficient_1e-10_m3_C": {"r²SCAN": {"equal_mean_free_paths": {"field along a": 7.46, "field along c": -8.43, "mean": 2.17}, "equal_relaxation_times": {"field along a": 12.1, "field along c": -5.79, "mean": 6.16}}}, "largest_change_of_a_component_with_finer_meshes_and_sheets_in_r²SCAN": {"equal_mean_free_paths": {"1e-10_m3_C": 0.13, "percent_of_the_largest_component": 1.6}, "equal_relaxation_times": {"1e-10_m3_C": 0.037, "percent_of_the_largest_component": 0.3}}}, "copper_calculated_likewise": {"Hall_coefficient_at_295_K_1e-10_m3_C": {"with_the_phonons'_scattering": {"r²SCAN": -0.399, "PBEsol": -0.389, "RPBE": -0.477}, "equal_mean_free_paths": {"r²SCAN": -0.357, "PBEsol": -0.358, "LAK": -0.35, "HSE06": -0.375}, "equal_relaxation_times": {"r²SCAN": -0.452, "PBEsol": -0.453, "LAK": -0.444, "HSE06": -0.472}}, "transverse_magnetoresistance_at_100_T_nm_percent": {"r²SCAN": 0.027, "PBEsol": 0.027, "LAK": 0.027, "HSE06": 0.028}}, "structure_in_r²SCAN": {"conventional_cell": {"lengths_A": [8.6212, 8.6212, 6.0567], "angles_deg": [90.0, 90.0, 120.0]}, "primitive_vectors_A": [[8.6212, 0.0, 0.0], [-4.3106, 7.4662, 0.0], [0.0, 0.0, 6.0567]], "fractional_sites": [["Zr", 0.3333, 0.6667, 0.0], ["Zr", 0.6667, 0.3333, 0.5], ["Zr", 0.6667, 0.3333, 0.0], ["Zr", 0.3333, 0.6667, 0.5], ["Zr", 0.2624, 0.0, 0.25], ["Zr", 0.0, 0.2624, 0.25], ["Zr", 0.7376, 0.7376, 0.25], ["Zr", 0.7376, 0.0, 0.75], ["Zr", 0.0, 0.7376, 0.75], ["Zr", 0.2624, 0.2624, 0.75], ["Sn", 0.6037, 0.0, 0.25], ["Sn", 0.0, 0.6037, 0.25], ["Sn", 0.3963, 0.3963, 0.25], ["Sn", 0.3963, 0.0, 0.75], ["Sn", 0.0, 0.3963, 0.75], ["Sn", 0.6037, 0.6037, 0.75], ["Se", 0.0, 0.0, 0.0], ["Se", 0.0, 0.0, 0.5]]}, "notes_on_the_results": {"doubts": ["The mean Hall coefficient's sign depends on the scattering: r²SCAN's for equal paths is the opposite of that for equal times, and so may be wrong.", "In r²SCAN its bands' parts of the mean Hall coefficient for equal paths nearly cancel, so unequal scattering could change even its sign.", "In r²SCAN its ρλ differs 2.1-fold between directions, so a polycrystal's Hall coefficient can lie far from this mean."]}, "run_times": ["r²SCAN relaxation of the crystal, with a search for lower electronic states, in our DFT code (18 atoms): 186 s on 32 vCPUs (Intel Xeon).", "r²SCAN Fermi sheets at 295 K, with their orbits in a magnetic field, in our DFT code (18 atoms): 440 s on 16 vCPUs (Intel Xeon).", "r²SCAN Fermi sheets at 0 K, with their orbits in a magnetic field, in our DFT code, 2 runs (18 atoms): 76 to 80 s each on 16 vCPUs (Intel Xeon).", "PBEsol Fermi sheets at 295 K, with their orbits in a magnetic field, in our DFT code (18 atoms): 230 s on 16 vCPUs (AMD EPYC).", "LAK Fermi sheets at 295 K, with their orbits in a magnetic field, in our DFT code (18 atoms): 152 s on 16 vCPUs (AMD EPYC).", "HSE06 Fermi sheets at 295 K, with their orbits in a magnetic field, in our DFT code (18 atoms): 398 s on 16 vCPUs (Intel Xeon).", "r²SCAN with spin–orbit coupling Fermi sheets at 295 K, with their orbits in a magnetic field, in our DFT code, in which at least one calculation stopped for want of memory: 925 s on 16 vCPUs (Intel Xeon).", "r²SCAN with spin–orbit coupling Fermi sheets at 295 K, with their orbits in a magnetic field, in our DFT code (18 atoms): 92 s on 16 vCPUs (AMD EPYC).", "r²SCAN with spin–orbit coupling Fermi sheets at 295 K, for the sum over their triangles, in our DFT code (18 atoms): 1,717 s on 16 vCPUs (Intel Xeon)."]}